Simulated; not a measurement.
{"formula": "Ca3Cr3N5", "space_group": "P-1", "property": "Bader charges", "method": {"name": "r²SCAN, with Bader's analysis of the density", "program": "our DFT code", "known_error": "In our tests on over 100 crystals, our DFT code's and VASP's mean charges of an element differed by 0.01 e in the median, and by about 0.3 e at most, in perchlorates, where our DFT code's match a calculation with all the electrons."}, "notes": ["Sites are numbered by element in the order of the structure's list, and are given only where an element's atoms differ by 0.05 e or more.", "A Bader charge is not an oxidation state: in a salt it's usually smaller, and in an alloy it also counts how the atoms share the space.", "Our own script averages the atoms' charges, and gives any maximum of the density on a bond between two like atoms of a non-metal or metalloid to those atoms.", "Electrons between the atoms, as in an electride, count as an atom's unless the density has a maximum there.", "The remaining notes are on the crystal's structure and ground state.", "r²SCAN can give a metal moments that are too large, or that the real one lacks, and can choose the wrong order.", "r²SCAN puts the magnetic metals Cr, Fe and Co too low in energy beside many of their compounds, so this crystal's energy above the hull may be too high."], "caution": "The crystal's structure or ground state is in some doubt; see the notes after the results.", "structure": {"cell": {"a": 5.682, "b": 6.9, "c": 8.255, "alpha": 107.7, "beta": 104.54, "gamma": 96.08}, "sites": [["Ca", "2i", 0.1549, 0.1654, 0.2025], ["Ca", "2i", 0.1659, 0.3645, 0.8818], ["Ca", "2i", 0.3153, 0.924, 0.6081], ["Cr", "2i", 0.2063, 0.4594, 0.5674], ["Cr", "2i", 0.3748, 0.6215, 0.2947], ["Cr", "2i", 0.4011, 0.8191, 0.9693], ["N", "2i", 0.1034, 0.5665, 0.3765], ["N", "2i", 0.26, 0.032, 0.9031], ["N", "2i", 0.2595, 0.7252, 0.1085], ["N", "2i", 0.3397, 0.2117, 0.511], ["N", "2i", 0.4632, 0.6073, 0.7939]], "relaxed_in": "r²SCAN", "starting_structure": "a calculated one from the Materials Project"}, "values": {"mean_charges_e": {"Ca": 1.43, "Cr": 1.35, "N": -1.67}, "charges_of_unlike_sites_e": {"Cr1": 1.29, "Cr2": 1.32, "Cr3": 1.43, "N1": -1.67, "N2": -1.71, "N3": -1.62, "N4": -1.72, "N5": -1.63}, "mean_basin_volumes_Å3": {"Ca": 12.9, "Cr": 9.8, "N": 15.6}}, "ground_state": {"method": "r²SCAN", "program": "our DFT code", "energy_above_hull_meV_per_atom": 110, "magnetic_order": "antiferromagnetic"}, "notes_on_the_results": {"notes": ["The remaining notes are on the crystal's structure and ground state.", "Without a U, r²SCAN may turn an insulating nitride with moments into a metal: in our tests HSE06 opened a gap of over 0.3 eV in 12 of 40 such metals."]}, "run_times": {"this_property": ["Our DFT code, r²SCAN single point with Bader charges (22 atoms, 330 k-points, spin-polarised): 5.2 min on 16 vCPUs (AMD EPYC)."]}}